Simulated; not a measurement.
{"formula": "LaPd2Ge2", "space_group": "P4/nmm", "property": "electric field gradients and quadrupole couplings", "method": {"name": "r²SCAN", "program": "our DFT code", "known_error": "In our tests on 74 crystals, 83 quadrupole couplings of various elements lay typically 10% from the measured ones, and within 25% four times in five, though small ones can be far off."}, "notes": ["The gradients are for atoms at rest. Vzz is the tensor's principal value of largest size. A coupling is the size of eQVzz/h, for the isotope's tabulated quadrupole moment Q (Stone, IAEA, INDC(NDS)-0833, 2021). A site's number counts its element's sites in the structure's order."], "caution": "Some of these results are doubtful; see the notes after them.", "values": {"sites": {"La": {"Vzz_1e21_V_per_m2": 2.69, "asymmetry": 0.0, "Vzz_axis": "along c", "isotope": "139La", "quadrupole_coupling_size_MHz": 13.4, "highest_NQR_line_MHz": 2.87}, "Pd1": {"Vzz_1e21_V_per_m2": 2.47, "asymmetry": 0.0, "isotope": "105Pd", "quadrupole_coupling_size_MHz": 39.4, "highest_NQR_line_MHz": 11.8}, "Pd2": {"Vzz_1e21_V_per_m2": null}, "Ge1": {"Vzz_1e21_V_per_m2": -10.0, "asymmetry": 0.0, "isotope": "73Ge", "quadrupole_coupling_size_MHz": 47.5, "highest_NQR_line_MHz": 7.91}, "Ge2": {"Vzz_1e21_V_per_m2": 0.54, "asymmetry": 0.0, "isotope": "73Ge", "quadrupole_coupling_size_MHz": 2.55, "highest_NQR_line_MHz": 0.424}}}, "structure": {"origin_choice": 2, "cell": {"a": 4.405, "c": 10.043}, "sites": [["La", "2c", 0.25, 0.25, 0.2538], ["Pd", "2a", 0.75, 0.25, 0], ["Pd", "2c", 0.25, 0.25, 0.6243], ["Ge", "2b", 0.75, 0.25, 0.5], ["Ge", "2c", 0.25, 0.25, 0.8727]], "relaxed_in": "r²SCAN", "starting_structure": "a calculated one from the Alexandria database"}, "ground_state": {"method": "r²SCAN", "program": "our DFT code", "energy_above_hull_meV_per_atom": 0, "magnetic_order": "none"}, "notes_on_the_results": {"notes": ["In 10²¹ V/m², Vzz comes out as +0.24 (asymmetry 0.00) at Pd2. That isn't given as a value, since it changes much with the k-points.", "The gradient at Pd1 is what is left of large parts that cancel. In our repeats of gradients over 0.3 × 10²¹ V/m² that passed our other checks, our DFT code's and VASP's sizes differed by over a quarter at 3 of 36 sites of Pd and 12 of 55 of Pt.", "At Pd1, Ge1 and Ge2, a coarser mesh of k-points may change the gradient by up to a quarter, or by 0.04 × 10²¹ V/m² where it is small."]}, "run_times": {"this_property": ["Our DFT code, r²SCAN single point with electric field gradients (10 atoms, 2,028 k-points): 15 s on 16 vCPUs (AMD EPYC).", "Our DFT code, r²SCAN single point with electric field gradients (10 atoms, 968 k-points): 37 s on 4 vCPUs (AMD EPYC).", "Together these used 6.5 vCPU-minutes."]}}